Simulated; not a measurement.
{"material": "amorphous In₃₈Sn₃₆Zn₂₆ oxide", "nominal_atomic_percent": {"In": 14.9, "O": 60.78, "Sn": 14.12, "Zn": 10.2}, "how_its_cells_were_made": "The learned potential PET-MAD-S 1.6 cooled 6 melts of about 99 atoms (starting temperature 3400 to 3900 K) at 75 to 86 K/ps, with its pressure corrected to DFT's, to 45% of their starting temperature, and then to 300 K in a few ps. VASP, in r²SCAN+rVV10 without spin, then relaxed each glass's atoms and volume at 0 K. Springs kept the hot anions from pairing. So fast a quench leaves more disorder than a real glass has, and the composition may really crystallise or unmix.", "cell": "Number 6 of 6. One cell's values scatter about the glass's.", "atoms_in_the_cell": {"In": 14, "O": 59, "Sn": 14, "Zn": 10}, "structure": {"method": "A learned potential's quench, last relaxed in r²SCAN+rVV10 by our DFT code.", "cubic_cell_side_angstrom": 10.748, "positions_angstrom": {"In": [[10.39, 1.96, 3.11], [7.34, 6.97, 3.95], [8.88, 10.48, 6.01], [5.9, 9.21, 6.48], [4.14, 3.25, 0.34], [1.67, 4.3, 9.17], [7.32, 2.54, 0.98], [9.39, 2.08, 8.57], [4.29, 6.67, 9.31], [2.97, 2.54, 4.23], [5.56, 8.57, 1.05], [6.28, 1.77, 6.28], [3.76, 4.59, 6.51], [2.61, 9.79, 4.6]], "O": [[8.05, 6.16, 5.75], [8.85, 5.64, 0.5], [3.81, 2.72, 2.35], [6.08, 10.14, 2.25], [9.87, 3.83, 7.32], [3.01, 0.03, 1.24], [3.09, 7.96, 5.5], [9.06, 2.99, 1.93], [8.85, 9.23, 1.68], [3.88, 0.6, 4.07], [7.55, 5.13, 2.91], [5.64, 7.68, 7.94], [6.01, 4.11, 0.4], [5.1, 0.1, 7.56], [5.0, 2.3, 8.79], [0.03, 0.94, 1.28], [6.89, 0.04, 5.3], [1.22, 7.17, 0.86], [8.56, 8.55, 4.57], [2.78, 5.88, 7.92], [6.43, 2.02, 2.92], [5.42, 1.41, 0.38], [1.39, 8.51, 8.33], [2.11, 4.25, 5.18], [5.3, 5.05, 7.92], [5.77, 7.86, 4.99], [3.74, 8.15, 0.07], [7.16, 3.41, 5.56], [9.3, 8.64, 9.8], [10.57, 9.25, 6.25], [2.37, 0.12, 6.4], [0.78, 4.51, 2.25], [10.56, 0.44, 9.37], [10.6, 3.43, 9.82], [7.9, 8.95, 7.28], [3.24, 5.13, 10.53], [2.2, 3.01, 7.57], [5.74, 6.96, 2.46], [2.54, 6.26, 3.14], [7.58, 1.15, 7.85], [2.39, 0.33, 8.94], [6.28, 7.01, 10.46], [9.32, 0.24, 3.85], [10.03, 4.18, 4.24], [1.14, 9.31, 3.14], [6.45, 9.56, 9.99], [8.15, 6.25, 8.43], [3.74, 8.74, 2.9], [10.33, 1.11, 6.87], [0.39, 6.51, 5.81], [1.07, 1.8, 4.52], [0.25, 6.0, 9.13], [4.88, 5.19, 4.73], [2.31, 2.64, 10.48], [7.95, 3.41, 9.51], [0.88, 9.55, 0.19], [4.3, 2.51, 6.03], [8.06, 0.94, 10.54], [10.1, 6.77, 3.15]], "Sn": [[4.71, 0.85, 2.26], [7.43, 8.03, 9.06], [9.31, 4.92, 9.38], [9.52, 4.93, 2.26], [2.35, 8.78, 1.46], [0.84, 10.35, 7.64], [6.26, 0.67, 9.34], [3.47, 1.41, 7.62], [0.41, 7.8, 9.9], [0.89, 5.54, 4.16], [4.21, 7.02, 3.99], [1.59, 0.84, 10.73], [9.97, 8.89, 3.25], [9.53, 10.38, 0.23]], "Zn": [[2.14, 5.52, 1.34], [7.41, 0.23, 3.38], [6.6, 6.08, 6.96], [6.31, 3.87, 3.9], [9.47, 7.5, 6.19], [0.6, 2.87, 6.22], [1.83, 7.25, 6.85], [8.83, 4.36, 5.79], [6.21, 3.92, 9.07], [6.79, 5.75, 1.1]]}}, "density": {"method": "The volume that VASP's r²SCAN+rVV10 gave after the learned potential's quench.", "known_error": "It was 4% from the measured density (root mean square) in 45 oxide glasses and dense films.", "g_per_cm3": 6.51}, "thermal_conductivity": {"method": "Calculated by the harmonic theory of Allen and Feldman, in r²SCAN+rVV10 without spin, by our plane-wave PAW DFT code. That relaxed the cell's atoms again at its volume, to 0.003 eV/Å, and found its force constants by perturbation theory, at 500 eV and Γ. They were interpolated to 4×4×4 wavevectors, with the long-ranged forces of the Born charges. A mode's diffusivity sums its couplings to the others by the heat flux, and we gave that sum's delta function a Gaussian's standard deviation of 1 meV, which is four spacings of the lower half of the modes. The modes have Bose–Einstein statistics, and the structure is frozen at every temperature. Anharmonicity, the long free paths of sound waves, any electrons' heat and a film's interfaces are left out.", "known_error": "It usually reads low, and it failed its check on films. For about 55 bulk oxide glasses at room temperature, it gave a median 0.8 of the measured value, and 0.65 to 1.1 for eight in ten. About a quarter of those were measured as diffusivities, which we multiplied by our own heat capacities. For 19 oxide and nitride films the median was 0.8 too, but that range was 0.5 to 1.6, and it predicted the changes between one laboratory's films no better than assuming none. In–Zn and In–Ga–Zn oxides read 0.45 to 0.75, and no oxide of Hf or Zr could be checked. Other temperatures are nearly unchecked, and the cold values can be much lower still, as Si₃N₄'s was at 100 K.", "at_300_k_w_per_m_k": 0.787, "along_x_y_and_z_at_300_k_w_per_m_k": [0.82, 0.785, 0.756], "by_temperature_w_per_m_k": {"100 K": 0.439, "150 K": 0.579, "200 K": 0.675, "250 K": 0.741, "300 K": 0.787, "400 K": 0.842, "500 K": 0.872, "600 K": 0.89}}, "dielectric_response": {"method": "Perturbation theory in r²SCAN+rVV10 by our DFT code, on a shifted 2×2×2 mesh, with the ions' part from the harmonic modes at Γ. One soft mode can dominate that part in a cell.", "known_error": "These weren't themselves checked against measurements. In 356 oxide cells both constants were a median 2% above those of a method in VASP, whose static constant erred by about 25% against measured oxides. That one was 1.6 to 1.8 times too high for five of nine films with much La or Zr, and only 0.4 to 0.6 of the four highest measured constants, those of Nb₂O₅, SrTa₂O₆, LaLuO₃ and a bismuth borate.", "electronic_dielectric_constant": 4.35, "static_dielectric_constant": 16.1, "mean_born_charges_e": {"In": 3.29, "O": -2.11, "Sn": 4.02, "Zn": 2.19}}, "run_times": ["r²SCAN+rVV10 relaxation, perturbation theory with a field and Allen–Feldman sums in our DFT code (97 atoms): 855 s on 16 vCPUs (Intel Xeon)."]}